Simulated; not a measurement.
{"formula": "Pd14InGa", "space_group": "P4/mmm", "property": "relaxed structure and formation energy", "method": {"name": "r²SCAN", "program": "dft", "known_error": "On alloys and other crystals with few anions or none in our tests, it missed measured formation enthalpies by 0.05 eV per atom and volumes by 1.5% on average. Its competing phases and elements may have used any of our builds. Put on one zero, their energies agreed within 0.13 meV per atom in nine of ten, but about one magnetic run in fifty ended in another state."}, "notes": ["A learned potential took the relaxation's first steps, and DFT finished it. No distortion of lower symmetry was looked for, except any that an order of spins or orbitals brings, so the crystal may be unstable against one.", "The hull is built from a list of measured and predicted phases of these elements, in the same method. Most of those were relaxed by a learned potential and then loosely by DFT, which in a few left the potential's cell as it was.", "In our tests the cohesive energies of 22 transition metals missed by 0.4 eV per atom on average, and a compound carries its elements' errors in proportion.", "The states at the Fermi level are averaged over about 0.1 eV.", "A label such as Pd1 counts that element's sites, in the structure's order.", "The formation energy is relative to fcc Pd (ferromagnetic in r²SCAN, unlike the real metal; the moments lower that metal by about 10 meV per Pd atom), tetragonal In and α-Ga.", "Our list of phases has no other structure of this formula, so none was compared."], "values": {"formation_energy_eV_per_atom": -0.245, "energy_above_hull_meV_per_atom": 17, "cohesive_energy_eV_per_atom": 4.16, "band_gap_eV": 0.0, "states_at_fermi_level_per_eV_per_atom": 1.03, "unenhanced_sommerfeld_coefficient_mJ_per_K2_per_mol_of_atoms": 2.42, "density_g_per_cm3": 11.51, "volume_Å3_per_atom": 15.1, "magnetic_order": "none", "dimensions_of_bonding": 3, "is_polar": false, "nearest_neighbours_Å": {"Pd–Ga": 2.73, "Pd–Pd": 2.75, "Pd–In": 2.77}, "neighbours": {"Pd1, Pd2 and Pd4": "12 Pd at 2.76 to 2.80 Å [cuboctahedron]", "Pd3": "8 Pd at 2.75 Å, 2 In at 2.80 Å and 2 Ga at 2.80 Å [cuboctahedron]", "Pd5": "1 Ga at 2.73 Å, 10 Pd at 2.75 to 2.83 Å and 1 In at 2.77 Å [cuboctahedron]", "In": "12 Pd (8 at 2.77 and 4 at 2.80 Å) [cuboctahedron]", "Ga": "12 Pd (8 at 2.73 and 4 at 2.80 Å) [cuboctahedron]"}, "shortest_distances_of_other_pairs_Å": {"In–Ga": 3.95}, "lowest_mixture_of_other_formulas": [{"formula": "Pd8In", "space_group": "I4/mmm", "share_of_atoms": 0.562, "formation_energy_eV_per_atom": -0.231, "structure_is_from": "Alexandria"}, {"formula": "Pd5Ga", "space_group": "Pnma", "share_of_atoms": 0.375, "formation_energy_eV_per_atom": -0.351, "structure_is_by_analogy": true}, {"formula": "Pd", "share_of_atoms": 0.062}], "energy_above_that_mixture_meV_per_atom": 17}, "structure": {"cell": {"a": 5.592, "c": 7.728}, "sites": [["Pd", "1a", 0, 0, 0], ["Pd", "1c", 0.5, 0.5, 0], ["Pd", "2e", 0, 0.5, 0.5], ["Pd", "2f", 0, 0.5, 0], ["Pd", "8r", 0.2532, 0.2532, 0.2527], ["In", "1b", 0, 0, 0.5], ["Ga", "1d", 0.5, 0.5, 0.5]], "relaxed_in": "r²SCAN", "before_relaxation": {"source": "a calculated one from the Alexandria database", "space_group": "P4/mmm", "cell": {"a": 5.688, "c": 7.691}, "sites": [["Pd", "1a", 0, 0, 0], ["Pd", "1c", 0.5, 0.5, 0], ["Pd", "2e", 0, 0.5, 0.5], ["Pd", "2f", 0, 0.5, 0], ["Pd", "8r", 0.2535, 0.2535, 0.2527], ["In", "1b", 0, 0, 0.5], ["Ga", "1d", 0.5, 0.5, 0.5]]}}, "notes_on_the_results": {"notes": ["No lower state came from starting with parallel or opposed spins."]}, "run_times": {"relaxation_and_ground_state": ["The learned potential PET-MAD, first guess at the structure, which DFT may not use (16 atoms): 10 s on 4 vCPUs (AMD EPYC).", "r²SCAN single point, 15 runs (16 atoms): from 21 s (150 k-points, light settings) to 44 s (150 k-points, spin-polarised, light settings) on 4 vCPUs (Intel Xeon), summing to 8.7 min.", "r²SCAN single point, 6 runs (16 atoms): from 15 s (150 k-points, spin-polarised, light settings) to 24 s (864 k-points) on 16 vCPUs, summing to 1.8 min.", "r²SCAN relaxation (16 atoms, 150 k-points, 4 steps): 10 s on 16 vCPUs (Intel Xeon).", "r²SCAN single point with band energies (16 atoms, 245 k-points, bands at 100 k-points): 16 s on 16 vCPUs (Intel Xeon).", "Together these used 71 vCPU-minutes."]}}